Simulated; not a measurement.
{"property": "core-level binding energies and their shifts (XPS)", "surface": "TiN(111), with a full layer of NH in the places of the next N", "species": "What this step leaves on the surface.", "step": "First ligand exchange, on TiN(111), with a full layer of NH in the places of the next N: TiCl₄ binds at N–H and loses Cl as HCl", "equation": "N–H* + TiCl₄ → N–TiCl₃* + HCl", "notation": "A star marks what is bound to the surface.", "molecules": ["TiCl₄, titanium tetrachloride", "HCl, hydrogen chloride"], "structure_from": "r²SCAN+rVV10 in our DFT code relaxed it, after a search with a learned potential. In that functional the step's energy is -0.82 eV, where a negative one is downhill. That doesn't show that the step occurs, and the product may have lower forms.", "series": ["Core levels after a step on several surfaces: TiCl₄ binds at X–H and loses Cl as HCl, changing the surface", "Core levels after a step on TiN(111), with a full layer of NH in the places of the next N: MCl₄ binds at N–H and loses Cl as HCl, changing the central atom M", "Core levels after a step on TiN(111), with a full layer of NH in the places of the next N: TiL₄ binds at N–H and loses L as HL, changing the ligand L", "Core levels after a step on TiN(111), with a full layer of NH in the places of the next N: TiCl₄ loses one Cl after another, the first as it arrives from the gas, changing the number of ligands already lost"], "slab": "The slab was cut from the bulk crystal, with 7 atomic layers, of which 4 are Ti. The lowest 3 are held at the bulk's places. A held layer of O covers its back. Here its cell has 49 Ti, 48 N, 12 O, 11 H and 3 Cl in all, on 0.93 nm², which makes 1.08 of the added species per nm². The full, ordered layer is an idealised ending.", "definition": "A binding energy is the energy that takes one electron out of that atom's core shell, with the other electrons relaxed and the nuclei held, as in the main line of an X-ray photoelectron spectrum (XPS). It counts from the Fermi level. For a shift from a gas, the clean face's work function is added. A shift is this line less the other, so that a positive one is a higher binding energy. Its initial-state part is the change in the depth of the shell's Kohn–Sham level without a hole, and its final-state part is the rest, which is negative where the hole is better screened. Satellites, multiplets and vibrations are left out.", "method": "Plane-wave PAW DFT in VASP 6.6.1, in r²SCAN, RPBE and PBEsol, all on that one structure, with a cutoff of 450 eV, real-space projectors, Gaussian smearing of 0.15 eV, a shifted 3×3 mesh, and the Coulomb kernel cut off across the vacuum. The PAW files are Ti_sv, N_GW, O, H and Cl_GW. Each energy is the difference of two self-consistent total energies, with and without the hole (ΔSCF). The hole is spherical and has no spin, and the rest of the core is frozen. The runs have no spin. The electron goes to the Fermi level. Our own classical correction, for a charge and its mirror image with the calculated dipole, takes out the repulsion of the hole's periodic images. Charges are Bader's, from critic2, and count the hole's own. They're only a rough guide to a shift, since a hole makes its atom's basin swell, and the border between two atoms of one element moves easily. So a species' gain of Bader electrons overstates what the hole draws from the slab, most of all where its atom is bonded to the surface. A bond here is a distance within about 0.4 Å of the sum of two covalent radii.", "scale": "The calculation gives only differences, so each functional is made to match one measured line of each element, which no shift depends on: Ti 2p3/2 at 453.8 eV from the Fermi level in titanium (as given by the X-Ray Data Booklet); Cl 2p3/2 at 207.39 eV in HCl gas (as given by Beach, 1985); N 1s at 405.52 eV in NH3 gas (as given by Jana and Herbert, 2023).", "known_errors": "Our lab check was on faces of metals, clean and with atoms or small molecules. r²SCAN missed 19 measured shifts of the substrate's own top atoms by 0.07 eV on average, or 20% of their mean size (RPBE by 0.06 eV and PBEsol by 0.06 eV), and by 0.1 at most, and had the right sign in 15 of the 15 of 0.2 eV or more. It missed 34 binding energies by 0.20 eV on average, or 0.05% (RPBE by 0.26 eV and PBEsol by 0.27 eV), and by 0.7 at most. In a change of those from one species or surface to another it missed by 0.29 eV, or 23% of the changes' mean size. That met our own marks. It had no case like this one, with such a species on this sort of substrate, so these values' errors may be larger. A transition metal's own line in a compound is less sure: r²SCAN missed 6 measured shifts of Ti, Cr, Fe and Co between gases by 0.45 eV on average, or 18% (HSE06 by 0.30 eV). The scale of Ti is set in a metallic crystal, and carries over to other materials less well. On such scales r²SCAN's binding energies of gases were off from measurements by -0.1 to +0.1 eV for Sn, -1.2 to -0.3 eV for Ti, -1.1 to -0.3 eV for Cr, +0.3 to +0.4 eV for Fe and +0.2 to +0.9 eV for Co (at most 0.3%), and no other element was tested. A distance between such a line and another element's has that error too, and shifts between like compounds should be surer. On the molecules by which we chose the PAW files, r²SCAN's shifts differed on average from those of all-electron PySCF, whose whole core relaxes, by 0.09 eV for Ti (3%; 3 molecules; 0.10 eV in the final-state part alone), 0.09 eV for Cl (3%; 7 molecules; 0.03 eV in the final-state part alone) and 0.04 eV for N (1%; 8 molecules; 0.02 eV in the final-state part alone). In tests on Al, Cu or Ru, a line moved by 0.02 eV on average and 0.07 at most with the holes twice as far apart, at the same coverage (6 holes, in PBEsol); by 0.01 eV on average and 0.02 at most with a finer k-mesh (6 holes, in PBEsol); by 0.04 eV on average and 0.14 at most with a cutoff of 600 eV and exact projectors (6 holes, in r²SCAN). At the top of a tall species the holes' distance moved one by 0.11 eV. No thicker slab of a metal was tested. No shift of a surface species from a free molecule was checked against measurements, and such a one also has the error of the face's vacuum level. The lines are for this coverage, and include the field of the species in the other cells. In three PBEsol tests outside metals, a quarter of the coverage moved a line by 0.14 to 0.37 eV, or 14 to 27% of the species' change to the vacuum level. A line also depends on its structure: bonds 0.02 Å shorter moved one molecule's Hf 4f by 0.22 eV.", "substrate": {"about": "Its own lines are of a hole in a supercell of 128 atoms of the bulk crystal, at the slab's calculated lattice. The scales' crystals have lattices of their own, so even a pure metal's line can differ a little from the one that sets its scale.", "binding_energy_eV": {"Ti 2p3/2": {"r²SCAN": 454.73, "RPBE": 454.75, "PBEsol": 454.76}, "N 1s": {"r²SCAN": 397.22, "RPBE": 397.22, "PBEsol": 397.43}}, "clean_face's_work_function_eV": {"r²SCAN": 2.43, "RPBE": 2.39, "PBEsol": 2.54}, "work_function_with_the_species_in_r²SCAN_eV": 5.38}, "lines": [{"line": "Ti 2p3/2", "atom": "Ti1", "which_is": "Ti in Cl3Ti, bonded to 3 Cl, and to 3 N of the surface", "atoms_like_it_with_itself": 1, "bond_lengths_ang": {"Cl": [2.31, 2.31, 2.43], "surface N": [1.95, 2.21, 2.21]}, "height_over_the_clean_face's_outermost_heavy_atom_ang": 1.4, "doubt": "So cases with and without spin compare poorly.", "binding_energy_eV": {"RPBE": 455.74, "PBEsol": 455.69}, "shifts": [{"from": "the substrate's own line", "eV": {"RPBE": 0.99, "PBEsol": 0.94}, "initial-state_part_in_r²SCAN_eV": 1.09, "final-state_part_in_r²SCAN_eV": 0.07}, {"from": "free TiCl4's Ti bonded to 4 Cl", "eV": {"RPBE": -6.47, "PBEsol": -6.32}, "initial-state_part_in_r²SCAN_eV": -3.11, "final-state_part_in_r²SCAN_eV": -3.53}], "in_r²SCAN": {"bader_charge_without_and_with_the_hole_e": [2.04, 1.69], "species'_gain_of_bader_electrons_with_the_hole": 1.23, "correction_for_the_hole's_images_already_included_eV": 0.0}}, {"line": "Cl 2p3/2", "atom": "Cl2", "which_is": "Cl in Cl3Ti, bonded to Ti", "atoms_like_it_with_itself": 1, "bond_lengths_ang": {"Ti": [2.43]}, "hydrogen_bonds": ["accepted from N, 2.24 Å from the H"], "height_over_the_clean_face's_outermost_heavy_atom_ang": 2.7, "binding_energy_eV": {"r²SCAN": 197.53, "RPBE": 197.5, "PBEsol": 197.57}, "shifts": [{"from": "free TiCl4's Cl bonded to Ti", "eV": {"r²SCAN": -6.06, "RPBE": -6.02, "PBEsol": -5.92}, "initial-state_part_in_r²SCAN_eV": -4.21, "final-state_part_in_r²SCAN_eV": -1.85}], "in_r²SCAN": {"bader_charge_without_and_with_the_hole_e": [-0.67, 0.0], "species'_gain_of_bader_electrons_with_the_hole": 0.54, "correction_for_the_hole's_images_already_included_eV": -0.09}}, {"line": "Cl 2p3/2", "atom": "Cl3", "which_is": "Cl in Cl3Ti, bonded to Ti", "atoms_like_it_with_itself": 2, "bond_lengths_ang": {"Ti": [2.31]}, "hydrogen_bonds": ["accepted from N, 2.18 Å from the H"], "height_over_the_clean_face's_outermost_heavy_atom_ang": 2.7, "binding_energy_eV": {"r²SCAN": 197.92, "RPBE": 197.89, "PBEsol": 197.94}, "shifts": [{"from": "free TiCl4's Cl bonded to Ti", "eV": {"r²SCAN": -5.67, "RPBE": -5.63, "PBEsol": -5.54}, "initial-state_part_in_r²SCAN_eV": -3.72, "final-state_part_in_r²SCAN_eV": -1.95}], "in_r²SCAN": {"bader_charge_without_and_with_the_hole_e": [-0.61, 0.02], "species'_gain_of_bader_electrons_with_the_hole": 0.58, "correction_for_the_hole's_images_already_included_eV": -0.08}}, {"line": "N 1s", "atom": "N4", "which_is": "surface N bonded to H and 3 Ti, and to Ti of the species", "atoms_like_it_with_itself": 2, "bond_lengths_ang": {"H": [1.02], "Ti": [2.06, 2.09, 2.15], "species Ti": [2.21]}, "height_over_the_clean_face's_outermost_heavy_atom_ang": 0.1, "binding_energy_eV": {"r²SCAN": 396.92, "RPBE": 396.87, "PBEsol": 397.04}, "shifts": [{"from": "the substrate's own line", "eV": {"r²SCAN": -0.3, "RPBE": -0.35, "PBEsol": -0.4}, "initial-state_part_in_r²SCAN_eV": -0.74, "final-state_part_in_r²SCAN_eV": 0.44}], "in_r²SCAN": {"bader_charge_without_and_with_the_hole_e": [-1.57, -1.42], "correction_for_the_hole's_images_already_included_eV": 0.0}}, {"line": "N 1s", "atom": "N5", "which_is": "surface N bonded to 3 Ti, and to Ti of the species", "atoms_like_it_with_itself": 1, "bond_lengths_ang": {"Ti": [2.01, 2.03, 2.03], "species Ti": [1.95]}, "height_over_the_clean_face's_outermost_heavy_atom_ang": 0.0, "binding_energy_eV": {"r²SCAN": 396.07, "RPBE": 396.07, "PBEsol": 396.29}, "shifts": [{"from": "the substrate's own line", "eV": {"r²SCAN": -1.15, "RPBE": -1.15, "PBEsol": -1.14}, "initial-state_part_in_r²SCAN_eV": -1.09, "final-state_part_in_r²SCAN_eV": -0.06}], "in_r²SCAN": {"bader_charge_without_and_with_the_hole_e": [-1.49, -1.32], "correction_for_the_hole's_images_already_included_eV": 0.0}}], "agreement_of_the_functionals": {"shifts_whose_sign_they_agree_on": 6, "shifts_whose_sign_they_disagree_on": 0, "their_mean_span": "0.15 eV, or 4% of the shifts' mean size"}, "clean_face's_top_atoms'_binding_energies_in_r²SCAN_eV": ["N bonded to H and 3 Ti, 0.0 Å deep: 396.56", "Ti bonded to 6 N, 1.1 Å deep: 454.92", "N bonded to 6 Ti, 2.3 Å deep: 397.12", "Ti bonded to 6 N, 3.5 Å deep: 454.71"], "structure": {"about": "In Å, with z along the outward normal. The atoms with lines are numbered, and the rest of the species and the slab's nearest atoms follow.", "cell_ang": [[10.347, 0.0, 0.0], [-5.174, 8.961, 0.0], [0.0, 0.0, 23.0]], "atoms": ["Ti1 0.00 0.00 0.00", "Cl2 -1.03 1.78 1.30", "Cl3 -1.03 -1.58 1.33", "N4 0.71 1.64 -1.31", "N5 0.69 -1.20 -1.37", "Cl 1.89 0.10 1.33", "H 0.88 2.15 -0.44", "Ti 1.56 -2.70 -2.39", "Ti -1.00 -1.29 -2.49", "Ti 1.62 0.22 -2.49", "Ti -1.00 1.73 -2.49", "Ti 1.60 3.20 -2.49", "H -1.79 -2.65 -0.41", "H 3.19 0.22 -0.41", "N -1.77 0.20 -1.31", "H -1.76 3.05 -0.39", "H -2.30 0.31 -0.44", "N -0.14 0.24 -3.70", "N -0.13 -2.76 -3.70", "N 2.46 -1.27 -3.70", "N 2.46 1.72 -3.71", "N -0.14 3.22 -3.70", "N 3.35 0.23 -1.43", "N -1.88 -2.78 -1.43", "N -1.86 3.22 -1.40", "N 3.31 3.20 -1.39", "N 0.72 -4.24 -1.38", "N 3.32 -2.74 -1.39", "N 0.72 4.68 -1.39", "H 0.71 -4.20 -0.37"]}, "run_times": ["the ground state of a slab in VASP, in PBEsol and then RPBE and then r²SCAN (123 atoms): 3,512 s on 16 vCPUs (AMD EPYC).", "a core hole of a slab in VASP, in PBEsol and then RPBE and then r²SCAN, 5 runs (123 atoms): 1,849 to 3,528 s each on 16 vCPUs (AMD EPYC, Intel Xeon)."]}